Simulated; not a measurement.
{"formula": "HfTi3In4", "space_group": "Pmma", "property": "Bader charges", "method": {"name": "r²SCAN, with Bader's analysis of the density", "program": "our DFT code", "known_error": "In our tests on over 100 crystals, our DFT code's and VASP's mean charges of an element differed by 0.01 e in the median, and by about 0.3 e at most, in perchlorates, where our DFT code's match a calculation with all the electrons."}, "notes": ["Sites are numbered by element in the order of the structure's list, and are given only where an element's atoms differ by 0.05 e or more.", "A Bader charge is not an oxidation state: in a salt it's usually smaller, and in an alloy it also counts how the atoms share the space.", "Our own script averages the atoms' charges, and gives any maximum of the density on a bond between two like atoms of a non-metal or metalloid to those atoms.", "Electrons between the atoms, as in an electride, count as an atom's unless the density has a maximum there.", "The values leave out spin–orbit coupling.", "The remaining notes are on the crystal's structure and ground state.", "r²SCAN can give a metal moments that are too large, or that the real one lacks, and can choose the wrong order."], "caution": "The crystal's structure or ground state is in some doubt; see the notes after the results.", "structure": {"cell": {"a": 9.869, "b": 6.087, "c": 5.294}, "sites": [["Hf", "2a", 0, 0, 0], ["Ti", "2b", 0, 0.5, 0], ["Ti", "2e", 0.25, 0, 0.3182], ["Ti", "2f", 0.25, 0.5, 0.3063], ["In", "4h", 0, 0.2546, 0.5], ["In", "4k", 0.25, 0.2536, 0.8294]], "relaxed_in": "r²SCAN", "starting_structure": "a calculated one from the Alexandria database"}, "values": {"mean_charges_e": {"Hf": 0.76, "Ti": 0.85, "In": -0.83}, "charges_of_unlike_sites_e": {"In1": -0.78, "In2": -0.88}, "mean_basin_volumes_Å3": {"Hf": 18.5, "Ti": 14.2, "In": 24.5}}, "ground_state": {"method": "r²SCAN", "program": "our DFT code", "energy_above_hull_meV_per_atom": 22, "magnetic_order": "antiferromagnetic"}, "notes_on_the_results": {"notes": ["The remaining notes are on the crystal's structure and ground state.", "In its magnetic order, a distortion shifts atoms by up to 0.02 Å, which is averaged out in the structure that is given."]}, "run_times": {"this_property": ["Our DFT code, r²SCAN single point with Bader charges (32 atoms, 144 k-points, spin-polarised): 3.3 min on 16 vCPUs (AMD EPYC)."]}}